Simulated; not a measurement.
{"formula": "Sr4CaMg5", "space_group": "P4/mmm", "property": "plasma frequency and Fermi velocity", "method": {"name": "r²SCAN", "program": "The DFT code and BoltzTraP2 26.3.1", "known_error": "In our tests on 28 metals, its plasma frequencies missed the measured ones by 13% in the median and were mostly too high, most of all in the magnets Fe and FeSn, at 1.7 and 2.6 times the measured."}, "notes": ["BoltzTraP2 interpolated the bands from 2760 irreducible k-points. The sums over the Fermi surface are at 300 K, without spin–orbit coupling. The plasma frequency is Drude's, unscreened. All electrons are taken to have one mean free path λ, which isn't calculated. Correlations that make electrons heavier are left out."], "structure": {"cell": {"a": 4.143, "c": 20.873}, "sites": [["Sr", "2g", 0, 0, 0.1927], ["Sr", "2g", 0, 0, 0.3974], ["Ca", "1a", 0, 0, 0], ["Mg", "1d", 0.5, 0.5, 0.5], ["Mg", "2h", 0.5, 0.5, 0.0876], ["Mg", "2h", 0.5, 0.5, 0.2954]], "relaxed_in": "r²SCAN", "starting_structure": "a calculated one from the Alexandria database"}, "values": {"plasma_frequency_eV": 4.54, "rms_fermi_velocity_1e5_m_per_s": 5.73, "resistivity_times_mean_free_path_1e-16_ohm_m2": 14.9, "lowest_plasma_frequency_eV": 4.46, "highest_plasma_frequency_eV": 4.58, "resistivity_times_mean_free_path_along_best_axis_1e-16_ohm_m2": 14.7, "resistivity_times_mean_free_path_along_worst_axis_1e-16_ohm_m2": 15.3}, "ground_state": {"method": "r²SCAN", "program": "dft", "energy_above_hull_meV_per_atom": 38, "magnetic_order": "none"}, "notes_on_the_results": {"notes": ["The plasma frequency is 4.58 eV in the ab plane and 4.46 along c, with a root mean square of 4.54. On their own k-mesh, these sums have 0.86 states per eV and atom at the Fermi level.", "The resistivity times λ is 14.7 × 10⁻¹⁶ Ω m² in the ab plane and 15.3 along c, with a harmonic mean of 14.9."]}, "run_times": {"this_property": ["r²SCAN single point with band energies (10 atoms, 128 k-points, bands at 40 k-points): 22 s on 4 vCPUs (AMD EPYC).", "r²SCAN single point with band energies, 11 runs (10 atoms, 128 k-points): from 12 s (bands at 162 k-points) to 39 s (bands at 1,380 k-points) on 16 vCPUs (AMD EPYC), summing to 3.9 min.", "BoltzTraP2, band interpolation and Boltzmann transport, 6 runs (10 atoms): from 8 s (9 bands, 40 irreducible k-points) to 80 s (10 bands, 2,760 irreducible k-points) on 4 vCPUs (AMD EPYC), summing to 2.2 min.", "Together these used 73 vCPU-minutes."]}}